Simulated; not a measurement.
{"formula": "Na2PaSnTe4", "space_group": "P2/m", "property": "magnetic ordering temperature, exchange couplings and magnons", "method": {"name": "r²SCAN+rVV10 fit to collinear orders' energies, with a classical Monte Carlo", "program": "The DFT code and UppASD 6.0.2", "known_error": "Our tests had too few crystals with such spins to give its error."}, "notes": ["These values belong to the calculated collinear order, which may well not be the real one, and another order would have others.", "The couplings are from the energies of collinear orders, with the relaxed crystal held. 16 runs were made, in cells of up to 32 atoms. The k-meshes have 45 to 84 points.", "The Curie–Weiss temperature is much rougher than an ordering temperature, and can have the wrong sign where couplings compete.", "With the same couplings, quantum spins S would have mean-field and Curie–Weiss temperatures (S + 1)/S times as large as these classical ones.", "The remaining notes are on the crystal's structure and ground state.", "Few compounds of Pa have been made, so a missing competing phase is likelier than usual.", "A partly filled 5f shell has several states in r²SCAN, and a calculation can end in one that is up to 0.1 eV per atom above the lowest, with another gap and another ranking of the magnetic orders. In our tests, r²SCAN's volumes for metals with moments on uranium, plutonium or americium ran from 6% too small to 15% too large.", "The ground state's moments on protactinium are the spins alone, without the orbital moments that spin–orbit coupling brings. The real moments on protactinium, and their order, may be quite different, and in many such metals they vanish.", "r²SCAN+rVV10 can choose the wrong magnetic order, or give one to a crystal that really has none."], "caution": "Some of these results are doubtful; see the notes after them.", "values": {"curie_temperature_K": null}, "structure": {"cell": {"a": 7.722, "b": 4.443, "c": 7.911, "beta": 108.65}, "sites": [["Na", "1a", 0, 0, 0], ["Na", "1f", 0, 0.5, 0.5], ["Pa", "1e", 0.5, 0.5, 0], ["Sn", "1g", 0.5, 0, 0.5], ["Te", "2m", 0.2623, 0, 0.7574], ["Te", "2n", 0.2639, 0.5, 0.2444]], "relaxed_in": "r²SCAN+rVV10", "starting_structure": "a calculated one from the Alexandria database"}, "ground_state": {"method": "r²SCAN+rVV10", "program": "dft", "energy_above_hull_meV_per_atom": 27, "magnetic_order": "ferromagnetic", "kind_of_order_is_decided_in_this_method": false}, "notes_on_the_results": {"notes": ["Because of the f moments of Pa, none of the figures below is given as a value.", "They are fitted to E = −Σ J e·e over pairs of unit vectors, so a positive J favours parallel spins. There are 5 couplings, out to 8.9 Å, which take in those of longer bonds. Of the couplings, 1 is too small to tell from none, and taken as none. The fit misses the energies by 0.06 meV per spin, where those energies span 18 meV per spin. The spins are Pa 1.0 μB, by the orders' net moments. In this method it is a metal, whose couplings can reach much further than these cells show, so the fit is rougher than an insulator's. Spin–orbit coupling is left out, and the functional describes the f moments of Pa badly, so what follows may be far from the truth. One of the orders lies 0.42 meV per spin below the calculated order.", "The chief couplings in meV, each with the first atom's number of such neighbours: Pa–Pa +8.9 (2 at 4.44 Å), −0.06 (2 at 7.72 Å), +1.8 (2 at 8.89 Å), −0.06 (4 at 8.91 Å).", "All of one atom's couplings add up to: Pa +21.1 meV.", "Cooled in UppASD, the model ends in a spiral or canted state, 0.37 meV per spin below this order. That gain is 3.4% of the cooled state's energy. In that state the Pa–Pa pairs at 7.72 Å that are parallel in this order have a mean cosine of −1.00, and the Pa–Pa pairs at 8.91 Å that are parallel in this order have a mean cosine of −1.00.", "In a classical Monte Carlo (UppASD) the cooled state orders at 11 K, against 84 K in mean field. That state isn't the collinear order that was calculated. Its couplings of over a twentieth of the strongest join the spins only into chains. The Monte Carlo's figure then rests on what little holds the order together, and on the shape of the sample that was simulated, so it isn't given as a value. Whether and where the real crystal orders would also depend on quantum fluctuations and on the anisotropy, which is left out. The Curie–Weiss temperature is +81 K.", "The remaining notes are on the crystal's structure and ground state.", "The magnetic order is undecided, since the lowest states are too close to rank with confidence.", "In r²SCAN+rVV10, a gap as narrow as this crystal's is often half the real one, or less."]}, "run_times": {"this_property": ["r²SCAN+rVV10 single point, 16 runs (spin-polarised): from 22 s (16 atoms, 72 k-points) to 2.5 min (32 atoms, 48 k-points) on 16 vCPUs (Intel Xeon), summing to 14 min.", "UppASD, classical Heisenberg Monte Carlo temperature scan with the model's ground state (1 spin and 5 couplings per cell, supercells of some thousands of spins): 41 s on 16 vCPUs (AMD EPYC).", "Together these used 3.9 vCPU-hours."]}}